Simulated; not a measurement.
{"formula": "SrDyAgSe3", "space_group": "P2_1/m", "property": "band gap", "method": {"name": "HSE06, without phonons or spin–orbit coupling", "program": "our DFT code", "known_error": "In our tests on 80 compounds of Cu or Ag, HSE06 missed the measured gap by 0.35 eV on average, and was usually too narrow."}, "notes": ["Real 4f levels can lie within the gap, and absorb light below it.", "Coordinates of k are in the reciprocal axes of the conventional cell.", "The remaining notes are on the crystal's structure and ground state.", "Dy is calculated as trivalent, with its 4f electrons held in the core, so their moment and levels are left out. Its PAW file is pslibrary's, regenerated with an added f projector that was set by agreement with VASP."], "values": {"band_gap_eV": 1.67, "gap_type": "indirect", "valence_top_at": "Γ", "conduction_bottom_at": "zone-boundary point k = (0, 0, 0.5)", "least_direct_gap_eV": 1.74, "least_direct_gap_at": "zone-boundary point k = (0, 0, 0.5)"}, "structure": {"cell": {"a": 8.355, "b": 4.141, "c": 9.246, "beta": 104.59}, "sites": [["Ag", "2e", 0.0899, 0.25, 0.0851], ["Sr", "2e", 0.2014, 0.25, 0.7445], ["Dy", "2e", 0.6777, 0.25, 0.6651], ["Se", "2e", 0.0961, 0.25, 0.3711], ["Se", "2e", 0.5611, 0.25, 0.3447], ["Se", "2e", 0.7375, 0.25, 0.9829]], "relaxed_in": "r²SCAN+rVV10", "starting_structure": "a calculated one from the Alexandria database"}, "ground_state": {"method": "r²SCAN+rVV10", "program": "our DFT code", "energy_above_hull_meV_per_atom": 0, "band_gap_eV": 1.2, "magnetic_order_without_4f_moments": "none"}, "run_times": {"this_property": ["Our DFT code, HSE06 single point with band energies (12 atoms, 48 k-points, bands at 3 k-points): 3.2 min on 16 vCPUs (Intel Xeon)."]}}